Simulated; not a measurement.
{"step": "SiHF2* → SiF2* + H*", "face": "NiSi(010)", "about": "Part of a network of reactions for the thermal atomic layer deposition of NiSi on itself. The slab was cut from the crystal at rev-vdW-DF2's lattice (a = 5.156, b = 3.364, c = 5.600 Å), and is 6.7 Å thick, with its lowest 40% of atoms held and Ni and Si outermost. In rev-vdW-DF2 its surface energy is 16% above that of the lowest face that was tried, (111), at chemical potentials midway between those of the film's equilibria with its two neighbouring solids. In rev-vdW-DF2's tests of this slab with Cl, CO and an adatom, a finer k-mesh than the energies' moved an energy of adsorption by up to 0.01 eV (0.9%), a wider cell (where the site was the same) by 0.05 eV (3.9%), and more held layers by 0.03 eV (2.3%), where the percentages are of those energies' mean size. Large adsorbates in the wide cell also shift the top atoms sideways, by up to 0.5 Å, which those tests don't cover. ", "method": "Plane-wave PAW DFT in our DFT code. rev-vdW-DF2 made the structures and vibrations, from starts that learned potentials proposed, and r²SCAN+rVV10, optB88-vdW and RPBE are single points on those structures. optB88-vdW is close kin to rev-vdW-DF2, so their agreement shows little, and RPBE has no dispersion, so it binds large fragments too weakly. A star marks what is adsorbed. Each fragment is alone in its cell on a clean face, where a film that grows is crowded and rough. Energies are electronic, with no zero-point energy unless they say so. The slab is Ni40Si40, with its lowest 32 atoms held, in a cell of 1.16 nm² by 22.5 Å, with a dipole correction. Its k-mesh is 2×2 shifted for structures and 3×3 shifted for energies, which are extrapolated from a Gaussian smearing of 0.2 eV. Each energy had a search for lower electronic states. rev-vdW-DF2's also tested for a magnet, and the other methods have spin only where it found one. Wavenumbers are with the slab held still, so by the reduced mass the stretch of a bond to one of its atoms is too low, by up to about half where that atom is much the lighter. Reactants and products are each at their lowest found, and apart, from runs that aren't among those timed here. Atoms count as bonded within 1.22 times the sum of their covalent radii plus 0.1 Å, and hollows of different stacking aren't told apart.", "search": "The learned potential PET-MAD began 18 scans and 40 guesses with the bonds half made, and refined the lowest, which it also tried at 24 other places. Another learned potential climbed from 32 copies of the lowest tops. DFT tried 2 of the lowest paths, and a lower one may exist. Moves between sites and conformers are taken to be faster than the step. One calculator jumped between all these structures, which is the likely cause of any warning on its trajectory's energy.", "known_errors": ["Against 15 barriers of small molecules on Ru, Rh, Ir and NiAl, derived from measurements (three are those of functionals that match molecular beams, one of them RPBE), the mean absolute error was 0.41 eV (46% of the mean size) in rev-vdW-DF2, 0.50 (55%) in r²SCAN+rVV10, 0.35 (39%) in optB88-vdW and 0.16 (18%) in RPBE. On average rev-vdW-DF2 put the 7 from the gas 0.56 eV (77%) too low, the 5 splittings on the surface 0.29 eV (31%) too low and the 3 recombinations 0.28 eV (22%) too high. In rev-vdW-DF2, 29 differences between them of over 0.2 eV (0.87 on average) were 58% off, and 86% had the right sign. So rev-vdW-DF2 missed our pass mark (0.2 eV and 25%, with differences under 50% off and 85% right in sign). RPBE met it. Trends between faces are barely tested. No measured case had a halogen, a precursor or a large ligand, or was on Mo or a silicide.", "A random 162 steps were searched again on PET-MAD alone, about three times as hard and from another seed. In rev-vdW-DF2 its top was over 0.1 eV lower (about 14% of a typical barrier) in 24, and that much higher in 11. Only 10 of the lower ones were converged saddles that lead to the products, and those were at most 0.5 eV lower.", "As a test of the program alone, VASP made r²SCAN+rVV10 single points on the same structures for 1099 steps of smaller fragments without spin. Its barriers differed from our DFT code's by a mean 0.004 eV (0.6% of their mean size), and by at most 0.03."], "outcome": "The top is a saddle that was converged on DFT's forces, with a negative curvature along its mode. DFT relaxations from its two sides gave the structures before and after it. Those could stop at 0.05 eV/Å, so either may be a shelf and no true minimum.", "top_above_the_reactants_eV": {"rev-vdW-DF2": 0.25, "r²SCAN+rVV10": 0.26, "optB88-vdW": 0.27, "RPBE": 0.3, "range": "0.05 eV, 19% of their mean size (0.02 eV without RPBE)"}, "reaction_energy_eV": {"rev-vdW-DF2": -0.39, "r²SCAN+rVV10": -0.54, "optB88-vdW": -0.43, "RPBE": -0.41, "range": "0.15 eV, 34% of their mean size (0.15 eV without RPBE)", "signs": "agree"}, "rates": {"about": "By transition-state theory, at kT/h over the highest in free energy of the top and the two sides, with no tunnelling, diffusion or count of equivalent paths. Where two fragments meet, a constant is per site, and is to be multiplied by both coverages. The adsorbate's atoms vibrate harmonically on a rigid slab, with imaginary modes and those under 50 cm⁻¹ raised to that, which understates the entropy of what is loosely bound.", "°C": [200, 300, 400], "forward": {"rev-vdW-DF2_zero_point_change_to_the_top_eV": -0.08, "rev-vdW-DF2_prefactor_over_the_top_at_300_°C_per_s": "1.0e+13", "log10_rate_constant_per_s": {"rev-vdW-DF2": [11.1, 11.5, 11.8], "r²SCAN+rVV10": [11.0, 11.4, 11.7], "optB88-vdW": [10.8, 11.3, 11.6], "RPBE": [10.6, 11.1, 11.4], "range": [0.5, 0.4, 0.4], "range_without_RPBE": [0.3, 0.2, 0.2]}}, "backward": {"rev-vdW-DF2_zero_point_change_to_the_top_eV": -0.07, "rev-vdW-DF2_prefactor_over_the_top_at_300_°C_per_s": "1.0e+13", "log10_rate_constant_per_s": {"rev-vdW-DF2": [6.8, 8.0, 8.8], "r²SCAN+rVV10": [5.2, 6.6, 7.6], "optB88-vdW": [6.2, 7.4, 8.3], "RPBE": [6.1, 7.4, 8.2], "range": [1.6, 1.4, 1.2], "range_without_RPBE": [1.6, 1.4, 1.2]}}}, "in_rev-vdW-DF2": {"apart": {"SiHF2*": "Si to 1 Ni and 1 Si; H to 1 Ni", "SiF2*": "Si to 2 Si", "H*": "H to 1 Si"}, "along_the_path": {"before": {"eV_against_the_top_on_the_structures_mesh": -0.25, "parting_Si2–H3_Å": 1.65, "bonded": "Si to 1 Ni and 1 Si; H to 1 Ni"}, "top": {"eV_against_the_top_on_the_structures_mesh": 0.0, "parting_Si2–H3_Å": 2.61, "bonded": "Si to 1 Ni and 1 Si; H to 1 Ni"}, "after": {"eV_against_the_top_on_the_structures_mesh": -0.03, "parting_Si2–H3_Å": 2.99, "bonded": "Si to 1 Ni and 2 Si; H to 1 Ni and 1 Si"}}, "at_the_top": {"bonds_to_the_slab_Å": {"Si2–Ni(s)": [2.27], "Si2–Si(s)": [2.39], "H3–Ni(s)": [1.51]}, "own_bonds_Å": {"F1–Si2": 1.62, "Si2–F4": 1.62}, "bader_charge_e": -0.12, "bader_charges_e": {"F1": -0.86, "Si2": 1.77, "H3": -0.17, "F4": -0.86}, "work_function_eV": {"clean": 5.01, "with_it": 5.38}, "d_band_centre_of_the_bonded_atoms_when_clean_eV": -1.77, "largest_move_of_a_slab_atom_Å": 0.24, "wavenumbers_cm-1": "376i 58 115 128 153 169 315 335 349 787 826 1745", "structure_Å": "F1 0.00 0.00 2.64; Si2 -0.45 1.19 1.64; H3 -2.97 0.56 1.35; F4 -0.80 2.38 2.67; Si(s) 1.32 1.65 0.10; Ni(s) -2.07 0.64 0.14"}}, "run_times": ["a search for a fragment's poses with the learned potential PET-MAD (84 atoms): 396 s on 16 vCPUs (AMD EPYC).", "a search for a step's saddles with the learned potential PET-MAD (84 atoms): 916 s on 16 vCPUs (AMD EPYC).", "rev-vdW-DF2 search for a saddle and its ends in our DFT code, with the learned potential PET-MAD choosing the steps (84 atoms): 350 s on 16 vCPUs (AMD EPYC).", "rev-vdW-DF2 relaxation of a slab in our DFT code (80 atoms): 40 s on 16 vCPUs (Intel Xeon).", "rev-vdW-DF2 single point on a slab in our DFT code, with a search for lower electronic states, 3 runs (80 to 84 atoms): 25 to 425 s each on 16 vCPUs (AMD EPYC, Intel Xeon).", "r²SCAN+rVV10 single point on a slab in our DFT code, with a search for lower electronic states, 2 runs (80 to 84 atoms): 243 to 266 s each on 16 vCPUs (Intel Xeon).", "optB88-vdW single point on a slab in our DFT code, with a search for lower electronic states, 2 runs (80 to 84 atoms): 48 to 56 s each on 16 vCPUs (AMD EPYC, Intel Xeon).", "RPBE single point on a slab in our DFT code, with a search for lower electronic states, 2 runs (80 to 84 atoms): 28 to 30 s each on 16 vCPUs (AMD EPYC).", "searches for saddles and their ends with a learned potential, and not DFT (84 atoms): 12 s on one shared H100.", "rev-vdW-DF2 force constants of an adsorbate by finite differences in our DFT code (84 atoms): 508 s on 16 vCPUs (Intel Xeon)."]}